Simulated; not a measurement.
{"material": "amorphous Mg₀.₅Si₀.₅O₁.₀₉N₀.₂₇ on GaN", "family": "amorphous insulators on GaN and silicon carbide", "design": {"channel": "GaN", "host": "Mg", "guest": "Si", "share": 0.5, "nitrogen": 0.2}, "what": "one cell of amorphous Mg₀.₅Si₀.₅O₁.₀₉N₀.₂₇", "formula": "Mg26N14O57Si26", "method": "Quenched from the melt with the learned potential PET-MAD, which also gave the vibrations, and relaxed with its cell in r²SCAN (our DFT code). The gap with vibrations is from one snapshot, so its difference from the gap at rest is noisy. A gap is at Γ. It passes over one filled level for every 20 anions, and up to as many empty ones that are spread over fewer than ten atoms. The optical permittivity is from r²SCAN in VASP.", "check_against_measurements": {"summary": "Barriers for holes were compared with 18 photoemission values from three groups, mostly of simple oxides on GaN. A change of insulator within one group's values was 0.63 eV off, against 1.03 eV for predicting no change, but among the metal oxides alone it was hardly better than predicting no change. Barriers for electrons failed the same check (1.6 eV off, no better than no change), and oxynitrides, the interface's own dipole and the other properties are unchecked.", "properties": {"barrier for holes": {"bar": "missed, with an error in a change of 0.63 eV, where 0.5 was allowed and predicting no change gives 1.03", "least_change_taken_as_resolved": "0.65 eV"}}, "failed": {"barrier for electrons": "an error in a change of 1.63 eV, against a bar of 0.50 and 1.60 for predicting no change"}}, "known_limit": "Against 12 measured cases on GaN and SiC, ten of this method's conduction edges were within about 0.8 eV, as often high as low. MgO's was about 3 eV too low, and that of an oxide of Al and Ti 1.5 eV too high. So a change in the barrier for electrons between insulators was no better than predicting none.", "caveats": ["By our own rule, a cell is partly crystallised if its cations' strongest Bragg peak is over half a perfect crystal's. Glassy ones have 0.15 to 0.4 of it, and some lie between.", "The hybrid's gaps of these glasses can miss those of real films by about 2 eV either way. Silica's is 9.9 eV against a measured 8.9 (Afanas'ev and Stesmans, 2000), and MgO's barriers on GaN are 2.3 eV for holes and 0.1 for electrons, against a measured 1.2 and 2.8 (Supardan and colleagues, 2019)."], "quench_ps": 14.4, "partly_crystallised": false, "density_g_cm3": 2.727, "optical_permittivity_zz": 2.761, "gap_ev": {"r2scan": 3.901, "hse06": 4.823, "dielectric_dependent_pbe0": 6.545, "dielectric_dependent_pbe0_with_vibrations": 6.547}, "cations": {"Mg": {"anions_around": 4.615, "median_bond_angstrom": 2.061}, "Si": {"anions_around": 4.0, "median_bond_angstrom": 1.655}}, "largest_force_left_ev_angstrom": 0.027, "structure_from_learned_potential": {"lattice_angstrom": [[11.487, 0.0, 0.0], [0.0, 11.487, 0.0], [0.0, 0.0, 11.487]], "sites_fractional": [["Mg", 0.8412, 0.7027, 0.5447], ["O", 0.6615, 0.3035, 0.6223], ["O", 0.9836, 0.7078, 0.9635], ["O", 0.6601, 0.3339, 0.0105], ["Si", 0.9962, 0.3949, 0.7523], ["Mg", 0.9998, 0.0194, 0.237], ["O", 0.0734, 0.9547, 0.982], ["Si", 0.689, 0.0494, 0.3587], ["Si", 0.3278, 0.9978, 0.2416], ["Mg", 0.8316, 0.2141, 0.7962], ["Si", 0.7792, 0.1159, 0.132], ["O", 0.9322, 0.4491, 0.636], ["O", 0.8532, 0.1652, 0.6308], ["O", 0.9933, 0.3343, 0.2755], ["Si", 0.9942, 0.0236, 0.8832], ["Mg", 0.5274, 0.2161, 0.7], ["Si", 0.4124, 0.0677, 0.9908], ["O", 0.1809, 0.7621, 0.8603], ["Mg", 0.217, 0.9248, 0.8234], ["Si", 0.2338, 0.5707, 0.3064], ["N", 0.8397, 0.3287, 0.4569], ["Si", 0.6496, 0.4793, 0.028], ["O", 0.6403, 0.527, 0.1659], ["O", 0.1963, 0.7627, 0.0873], ["O", 0.8489, 0.9947, 0.1378], ["O", 0.4773, 0.3773, 0.7575], ["O", 0.3462, 0.5735, 0.801], ["Si", 0.6742, 0.6546, 0.2359], ["O", 0.5082, 0.9667, 0.9665], ["O", 0.0943, 0.0498, 0.7842], ["Si", 0.6093, 0.6152, 0.4953], ["O", 0.2336, 0.1178, 0.5817], ["O", 0.4816, 0.1973, 0.9672], ["Si", 0.1167, 0.3473, 0.2064], ["O", 0.0587, 0.1382, 0.1248], ["O", 0.9574, 0.1622, 0.9211], ["O", 0.4138, 0.8714, 0.4717], ["N", 0.3281, 0.9155, 0.6796], ["O", 0.4978, 0.5393, 0.5534], ["Mg", 0.9678, 0.6796, 0.3339], ["Si", 0.6236, 0.2113, 0.9546], ["N", 0.5787, 0.6276, 0.3532], ["N", 0.3564, 0.0862, 0.3597], ["Si", 0.6765, 0.7268, 0.7129], ["Mg", 0.938, 0.8655, 0.0421], ["Mg", 0.196, 0.6499, 0.7301], ["Si", 0.346, 0.0639, 0.6483], ["Mg", 0.6055, 0.461, 0.6804], ["Mg", 0.1878, 0.047, 0.0687], ["Si", 0.3516, 0.554, 0.5472], ["O", 0.693, 0.1292, 0.2433], ["O", 0.3717, 0.1566, 0.7509], ["O", 0.7546, 0.5475, 0.9743], ["N", 0.4827, 0.0665, 0.58], ["O", 0.7067, 0.1308, 0.4723], ["Mg", 0.4817, 0.6281, 0.8802], ["O", 0.1609, 0.4765, 0.2367], ["O", 0.2094, 0.2596, 0.2659], ["Mg", 0.4827, 0.5047, 0.2487], ["Mg", 0.9024, 0.5334, 0.9118], ["O", 0.5197, 0.498, 0.9779], ["N", 0.3038, 0.6846, 0.5848], ["O", 0.4276, 0.3679, 0.1727], ["O", 0.2866, 0.0529, 0.9236], ["Mg", 0.5211, 0.8889, 0.6399], ["Mg", 0.4165, 0.3634, 0.0042], ["O", 0.9543, 0.7991, 0.464], ["Mg", 0.8735, 0.0297, 0.4925], ["Mg", 0.2134, 0.1805, 0.4245], ["N", 0.6346, 0.7867, 0.1827], ["O", 0.2993, 0.4477, 0.63], ["O", 0.391, 0.8711, 0.2298], ["O", 0.9271, 0.1244, 0.3543], ["Si", 0.3008, 0.658, 0.0783], ["O", 0.6604, 0.1757, 0.823], ["Si", 0.4496, 0.0176, 0.4474], ["O", 0.0738, 0.2793, 0.7323], ["Mg", 0.5, 0.8422, 0.0874], ["Mg", 0.5208, 0.8072, 0.3287], ["N", 0.3615, 0.0828, 0.1271], ["Si", 0.3484, 0.4364, 0.769], ["Si", 0.1569, 0.4424, 0.9406], ["O", 0.318, 0.52, 0.4093], ["O", 0.8814, 0.3706, 0.8354], ["Mg", 0.802, 0.8447, 0.2405], ["O", 0.1456, 0.6741, 0.3321], ["Mg", 0.1472, 0.8158, 0.2444], ["Mg", 0.3718, 0.2265, 0.231], ["O", 0.9158, 0.5708, 0.4532], ["Mg", 0.6893, 0.9676, 0.8836], ["N", 0.069, 0.5003, 0.8315], ["Mg", 0.0622, 0.1409, 0.6267], ["O", 0.1812, 0.8629, 0.4884], ["O", 0.4121, 0.7123, 0.015], ["O", 0.0594, 0.7754, 0.6685], ["O", 0.8179, 0.7093, 0.7177], ["Si", 0.8566, 0.4645, 0.5171], ["O", 0.5641, 0.9835, 0.3677], ["O", 0.609, 0.6155, 0.7672], ["Si", 0.7613, 0.2391, 0.5488], ["O", 0.7199, 0.523, 0.544], ["O", 0.8571, 0.2318, 0.1075], ["O", 0.8102, 0.6702, 0.2685], ["N", 0.2735, 0.3645, 0.8824], ["Si", 0.9592, 0.2583, 0.3903], ["O", 0.0658, 0.2431, 0.4798], ["O", 0.1844, 0.9777, 0.2356], ["N", 0.6438, 0.742, 0.5648], ["Mg", 0.2173, 0.2031, 0.8125], ["O", 0.008, 0.9852, 0.5733], ["O", 0.3369, 0.6134, 0.2099], ["Mg", 0.9417, 0.7937, 0.7933], ["O", 0.628, 0.8493, 0.7708], ["Si", 0.3002, 0.8275, 0.5598], ["O", 0.6905, 0.1041, 0.0211], ["Si", 0.0516, 0.8539, 0.5506], ["O", 0.7806, 0.9462, 0.3742], ["Si", 0.987, 0.229, 0.0471], ["Si", 0.1253, 0.699, 0.9715], ["N", 0.8731, 0.9419, 0.8711], ["O", 0.9801, 0.8365, 0.2143], ["N", 0.2003, 0.5712, 0.008], ["N", 0.0804, 0.3508, 0.051]]}, "structure_after_r2scan": {"lattice_angstrom": [[11.36, 0.07, 0.054], [0.07, 11.233, 0.026], [0.054, 0.026, 11.789]], "sites_fractional": [["Mg", 0.9228, 0.6634, 0.5855], ["O", 0.66, 0.2926, 0.622], ["O", 0.9804, 0.7128, 0.9631], ["O", 0.6626, 0.3384, 0.0027], ["Si", 0.9919, 0.4053, 0.7494], ["Mg", 0.9989, 0.0182, 0.2319], ["O", 0.0717, 0.96, 0.9842], ["Si", 0.6949, 0.0481, 0.3626], ["Si", 0.3269, 0.9971, 0.2425], ["Mg", 0.8293, 0.2192, 0.803], ["Si", 0.7738, 0.1227, 0.137], ["O", 0.9331, 0.4699, 0.633], ["O", 0.8621, 0.1738, 0.647], ["O", 0.987, 0.3299, 0.2768], ["Si", 0.9956, 0.03, 0.8854], ["Mg", 0.526, 0.2115, 0.702], ["Si", 0.4123, 0.0688, 0.9935], ["O", 0.1735, 0.7682, 0.8549], ["Mg", 0.2268, 0.9304, 0.8243], ["Si", 0.2319, 0.5716, 0.3068], ["N", 0.8395, 0.3196, 0.4616], ["Si", 0.6452, 0.4842, 0.0287], ["O", 0.6365, 0.5208, 0.1662], ["O", 0.195, 0.7688, 0.0803], ["O", 0.8458, 0.9986, 0.137], ["O", 0.4794, 0.3754, 0.7582], ["O", 0.348, 0.576, 0.7995], ["Si", 0.6748, 0.6485, 0.2348], ["O", 0.5093, 0.9659, 0.9655], ["O", 0.0966, 0.0536, 0.7874], ["Si", 0.6115, 0.6162, 0.4939], ["O", 0.2302, 0.118, 0.5796], ["O", 0.4759, 0.2025, 0.9673], ["Si", 0.1108, 0.3486, 0.207], ["O", 0.0563, 0.1414, 0.1254], ["O", 0.9601, 0.1725, 0.9232], ["O", 0.4142, 0.8714, 0.469], ["N", 0.3307, 0.9124, 0.6773], ["O", 0.499, 0.5314, 0.5473], ["Mg", 0.9622, 0.6837, 0.3344], ["Si", 0.6194, 0.2126, 0.9582], ["N", 0.5825, 0.6252, 0.354], ["N", 0.3548, 0.0866, 0.3573], ["Si", 0.6788, 0.7249, 0.7063], ["Mg", 0.9343, 0.8713, 0.0398], ["Mg", 0.2014, 0.6508, 0.7312], ["Si", 0.3441, 0.0643, 0.6441], ["Mg", 0.6073, 0.4574, 0.676], ["Mg", 0.188, 0.0482, 0.0702], ["Si", 0.3527, 0.5484, 0.5443], ["O", 0.7009, 0.1397, 0.2561], ["O", 0.3673, 0.1527, 0.7488], ["O", 0.7482, 0.5609, 0.9792], ["N", 0.4803, 0.07, 0.5748], ["O", 0.7256, 0.1094, 0.484], ["Mg", 0.485, 0.6319, 0.8766], ["O", 0.1525, 0.4808, 0.2396], ["O", 0.2061, 0.2598, 0.2651], ["Mg", 0.4814, 0.5028, 0.2531], ["Mg", 0.8942, 0.5448, 0.909], ["O", 0.5142, 0.502, 0.9796], ["N", 0.3022, 0.6807, 0.5827], ["O", 0.4251, 0.3699, 0.1706], ["O", 0.2867, 0.0559, 0.9278], ["Mg", 0.5254, 0.8873, 0.635], ["Mg", 0.4082, 0.3688, 0.0069], ["O", 0.9566, 0.8014, 0.47], ["Mg", 0.8846, 0.9843, 0.4739], ["Mg", 0.212, 0.1793, 0.4239], ["N", 0.6322, 0.7824, 0.1818], ["O", 0.3006, 0.4447, 0.6319], ["O", 0.3893, 0.8667, 0.232], ["O", 0.9368, 0.1119, 0.3599], ["Si", 0.2998, 0.6587, 0.0763], ["O", 0.6601, 0.167, 0.8326], ["Si", 0.4488, 0.0196, 0.4459], ["O", 0.0718, 0.2882, 0.7285], ["Mg", 0.4995, 0.8418, 0.0891], ["Mg", 0.5232, 0.8071, 0.3274], ["N", 0.3631, 0.0807, 0.128], ["Si", 0.3489, 0.4357, 0.7688], ["Si", 0.1524, 0.4454, 0.9393], ["O", 0.3174, 0.5173, 0.4072], ["O", 0.8712, 0.3836, 0.8247], ["Mg", 0.7978, 0.8393, 0.2271], ["O", 0.1461, 0.6803, 0.3356], ["Mg", 0.1468, 0.8135, 0.2349], ["Mg", 0.3703, 0.2273, 0.2304], ["O", 0.9265, 0.5606, 0.4457], ["Mg", 0.6862, 0.9711, 0.8769], ["N", 0.0644, 0.5072, 0.8326], ["Mg", 0.0527, 0.1468, 0.6267], ["O", 0.1839, 0.8679, 0.4948], ["O", 0.4109, 0.7151, 0.013], ["O", 0.0542, 0.7563, 0.6612], ["O", 0.8227, 0.7076, 0.7185], ["Si", 0.8557, 0.4604, 0.5112], ["O", 0.5659, 0.9881, 0.368], ["O", 0.6141, 0.6109, 0.7647], ["Si", 0.7682, 0.2273, 0.5576], ["O", 0.7214, 0.5198, 0.5404], ["O", 0.8524, 0.2384, 0.1063], ["O", 0.8132, 0.6606, 0.259], ["N", 0.2702, 0.3656, 0.8805], ["Si", 0.9598, 0.2518, 0.3912], ["O", 0.0663, 0.2468, 0.479], ["O", 0.1822, 0.9788, 0.2352], ["N", 0.6293, 0.7422, 0.5694], ["Mg", 0.2119, 0.2043, 0.8105], ["O", 0.0031, 0.9815, 0.5874], ["O", 0.3326, 0.6141, 0.2072], ["Mg", 0.941, 0.8016, 0.7952], ["O", 0.632, 0.8507, 0.7667], ["Si", 0.305, 0.8259, 0.5594], ["O", 0.6774, 0.1087, 0.0371], ["Si", 0.0564, 0.8534, 0.5551], ["O", 0.7788, 0.9342, 0.3593], ["Si", 0.9847, 0.2344, 0.0489], ["Si", 0.124, 0.7044, 0.9678], ["N", 0.8722, 0.9504, 0.8723], ["O", 0.9786, 0.8346, 0.2111], ["N", 0.1995, 0.574, 0.0051], ["N", 0.0772, 0.3575, 0.0537]]}, "run_times": ["r²SCAN and HSE06 on the channel's crystal in our DFT code (4 atoms): 11 s on 16 vCPUs (Intel Xeon).", "melt, quench and vibrations of the glass with PET-MAD, 6 runs (123 atoms): 3,328 to 4,312 s each on 4 vCPUs (AMD EPYC).", "r²SCAN relaxation of the glass in our DFT code, 6 runs (123 atoms): 94 to 360 s each on 16 vCPUs (AMD EPYC, Intel Xeon).", "levels of the glass in our DFT code, once with HSE06 and twice with dielectric-dependent PBE0, 6 runs (123 atoms): 238 to 524 s each on 16 vCPUs (AMD EPYC, Intel Xeon).", "melt and quench of the insulator on the channel with PET-MAD, 10 runs (309 atoms): 754 to 1,871 s each on 16 vCPUs (AMD EPYC, Intel Xeon).", "r²SCAN relaxation of the stack in our DFT code, 10 runs (399 atoms): 412 to 1,159 s each on 16 vCPUs (AMD EPYC, Intel Xeon)."]}